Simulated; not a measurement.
{"formula": "MoSe2", "space_group": "P6_3/mmc", "property": "relaxed structure and ground state", "method": {"name": "MS2", "program": "VASP 6.6.1", "in_general": "The crystal is relaxed with density functional theory in VASP, a plane-wave PAW code, using MS2, a meta-GGA functional, with spin. DFT starts from a learned potential's guess (PET-MAD or PET-OMat) where that lies near the starting structure, and from the starting structure too where the guess goes far. A few collinear magnetic orders are tried wherever a moment survives, and the relaxation keeps the starting symmetry unless such an order lowers it. All this is at 0 K, for perfectly ordered crystals, without zero-point energy, spin–orbit coupling, a Hubbard U or long-range dispersion forces. VASP gives the energies, forces and stresses, and our own optimiser moves the atoms and the cell, with the stress corrected for the finite cutoff. In our tests, runs on one structure settled in states up to 0.17 eV per atom apart, and volumes were up to 8% too small."}, "structure": {"cell": {"a": 3.285, "c": 13.903}, "sites": [["Mo", "2c", "1/3", "2/3", 0.25], ["Se", "4f", "1/3", "2/3", 0.6305]], "relaxed_in": "MS2", "starting_structure": "a calculated one from the Materials Project", "before_relaxation": {"space_group": "P6_3/mmc", "cell": {"a": 3.322, "c": 13.543}, "sites": [["Mo", "2c", "1/3", "2/3", 0.25], ["Se", "4f", "1/3", "2/3", 0.6278]]}}, "values": {"volume_Å3_per_atom": 21.65, "density_g_per_cm3": 6.49, "formation_energy_eV_per_atom": -0.694, "band_gap_eV": 1.32, "least_direct_gap_eV": 1.49, "magnetic_order": "none"}, "measured": ["Measured at an unlisted temperature: a = 3.288 Å and c = 12.900 Å (James and Lavik, Acta Crystallographica 16, 1183, 1963; COD 2310945). The relaxed volume is 7.6% larger. Only the cell is compared, since that entry's coordinates are uncertain."], "notes_on_the_results": {"notes": ["Relaxed MoSe₂: space group P6_3/mmc, 6 atoms in the primitive cell, 21.65 Å³ per atom, 6.49 g/cm³", "Neighbours: Mo has 6 Se at 2.52 Å and 6 Mo at 3.28 Å [MoSe₆ trigonal prism]. Se has 3 Mo at 2.52 Å.", "The strongest bonds, judged by their lengths, form layers, and the shortest contact between those is Se–Se at 4.09 Å.", "Formation energy: −0.694 eV per atom, from bcc Mo (space group Im-3m) and trigonal Se (space group P3_121).", "Magnetism: no moments survive from a start with parallel spins.", "Band gap (MS2): 1.32 eV, indirect, from Γ to a point near k = (0.19, 0.18, 0). The least direct gap is 1.49 eV, at K. Here k is in the reciprocal axes of the conventional cell."]}, "run_times": {"this_calculation": ["VASP, MS2 single point (6 atoms, 72 k-points, spin-polarised, light settings): 71 s on 4 vCPUs (AMD EPYC).", "The learned potential PET-OMat, finite-difference Hessian to precondition DFT's relaxation, 2 runs (6 atoms): 8 to 9 s each on 4 vCPUs (AMD EPYC).", "VASP, MS2 relaxation, 2 runs (6 atoms): 3.0 min (72 k-points, 4 steps) and 3.5 min (243 k-points, 3 steps) on 4 vCPUs (AMD EPYC).", "VASP, MS2 single point with band energies (6 atoms, 98 k-points, bands at 115 k-points): 4.6 min on 4 vCPUs (AMD EPYC).", "Together these used 50 vCPU-minutes."]}}